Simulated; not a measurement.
{"formula": "BaSrAs2", "space_group": "P-62m", "property": "surface energy and band edges", "of": {"face": "(1 0 -1 1)", "terminations": ["half a plane of Sr, with BaAs at 0.67 Å beneath it as cut", "half a plane of Sr, with BaAs at 0.67 Å beneath it as cut"]}, "method": {"name": "r²SCAN+rVV10 on a slab, with HSE06 for the band edges that are marked so", "program": "dft", "known_error": "In our tests on ten faces, ionisation energies were on average 0.4 eV off in HSE06 and 0.8 in r²SCAN, and up to 1.1 and 1.7 too low (MgO), and seven faces' affinities 0.3 and 0.4 eV off on average, and up to 0.9 and 1.2; the surface energy is untested."}, "notes": ["The band edges are the crystal's own, and leave out the face's states in the gap, which either side may hold.", "The cut leaves half of one plane on each side, and a face that ends in a whole plane can have very different values.", "The slab's two sides end in the same planes, but their atoms may lie differently, so its energy and stress are their means, and any pair of numbers has one for each.", "The slab is bare and stoichiometric. A learned potential (PET-OMat) chose its cut and starting positions, from which r²SCAN+rVV10 relaxed it, with its middle held. A reconstruction may have been missed."], "caution": "Some of these results are doubtful; see the notes after them.", "values": {"mean_surface_energy_J_per_m2": 0.77, "ionisation_energy_eV": [2.94, 2.92], "electron_affinity_eV": [2.38, 2.36], "ionisation_energy_hse06_eV": [3.1, 3.08], "electron_affinity_hse06_eV": [2.18, 2.16], "filled_surface_states_above_valence_top_eV": 0.4, "mean_tensile_surface_stress_averaged_over_directions_N_per_m": 0.4, "outer_atoms_move_out_from_slab_middle_A": [{"Sr": -0.83}, {"Sr": -0.77}]}, "structure": {"cell": {"a": 8.446, "c": 6.439}, "sites": [["Ba", "3f", 0.3595, 0, 0], ["Sr", "3g", 0.6901, 0, 0.5], ["As", "2e", 0, 0, 0.1976], ["As", "4h", "1/3", "2/3", 0.3052]], "relaxed_in": "r²SCAN+rVV10", "starting_structure": "a calculated one from the Open Quantum Materials Database", "slab": {"atoms": 120, "thickness_A": 24.2, "surface_cell": {"a": 10.62, "b": 15.98, "gamma": 75.9}}}, "ground_state": {"method": "r²SCAN+rVV10", "program": "dft", "energy_above_hull_meV_per_atom": 3, "magnetic_order": "none"}, "notes_on_the_results": {"notes": ["Relaxing moves Sr atoms by up to 2.0 Å, so the values are of a face that has rearranged, and may no longer end as it was cut.", "The cut breaks 7.3 Ba–As (3.35 Å) and 6.1 Sr–As (3.18 to 3.26 Å) bonds per nm², for the two new faces together.", "Another cut of this face gives 0.8 J/m², as the mean of its two sides.", "The remaining notes are on the crystal's structure and ground state.", "At its size, the gap in r²SCAN+rVV10 is typically 20 to 40% too narrow, by our tests, and can be under half the real one."]}, "run_times": {"this_property": ["The learned potential PET-OMat, first guess at the structure, which DFT may not use (12 atoms): 9 s on 4 vCPUs (AMD EPYC).", "The learned potential PET-OMat, screening and relaxations of candidate slabs, 3 runs (at most 128 atoms): from 48 s (1 face) to 5.3 min (12 faces) on 16 vCPUs (AMD EPYC), summing to 7.1 min.", "r²SCAN+rVV10 single point, 25 runs: from 18 s (36 atoms, 6 k-points, cell with vacuum) to 14 min (120 atoms, 24 k-points, cell with vacuum) on 16 vCPUs (AMD EPYC), summing to 69 min.", "r²SCAN+rVV10 single point, 5 runs: from 27 s (24 atoms, 6 k-points, cell with vacuum) to 60 s (24 atoms, 48 k-points) on 4 vCPUs (AMD EPYC), summing to 3.3 min.", "r²SCAN+rVV10 relaxation in a fixed cell, 12 runs (cell with vacuum): from 32 s (24 atoms, 12 k-points, 6 steps) to 7.7 min (72 atoms, 6 k-points, 11 steps) on 16 vCPUs (AMD EPYC), summing to 34 min.", "r²SCAN+rVV10 single point with band energies, 3 runs (cell with vacuum): from 61 s (36 atoms, 20 k-points, bands at 16 k-points) to 12 min (120 atoms, 6 k-points, bands at 14 k-points) on 16 vCPUs (AMD EPYC), summing to 15 min.", "r²SCAN+rVV10 single point with band energies (12 atoms, 80 k-points, bands at 1 k-point): 19 s on 4 vCPUs (AMD EPYC).", "HSE06 single point with band energies (12 atoms, 80 k-points, bands at 2 k-points): 58 s on 16 vCPUs (AMD EPYC).", "HSE06 single point, 5 runs (cell with vacuum): from 63 s (24 atoms, 6 k-points) to 10 min (72 atoms, 4 k-points) on 16 vCPUs (AMD EPYC), summing to 27 min.", "Together these used 41 vCPU-hours.", "These runs were for 5 cuts of its faces together."]}}